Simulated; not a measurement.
{"material": "amorphous As₅Te₅₀S₄₅", "nominal_atomic_percent": {"As": 5.0, "S": 45.0, "Te": 50.0}, "how_its_cells_were_made": "A learned potential (a NEP) cooled 6 melts of about 100 atoms (starting temperature 1200 K) at 0.7 K/ps, under 0.3 GPa, and another, PET-MAD, annealed them. VASP, in r²SCAN+rVV10 without spin, then relaxed each glass's atoms and volume at 0 K. The melts were cooled under a load, which was chosen to bring six trial glasses near their measured densities. So fast a quench leaves more disorder than a real glass has, and the composition may really crystallise or unmix.", "cell": "Number 5 of 6. One cell's values scatter about the glass's.", "atoms_in_the_cell": {"As": 4, "S": 45, "Te": 50}, "structure": {"method": "A learned potential's quench, last relaxed in r²SCAN+rVV10 by our DFT code.", "cubic_cell_side_angstrom": 14.672, "positions_angstrom": {"As": [[1.69, 6.3, 14.13], [13.07, 14.56, 7.94], [7.34, 10.66, 13.16], [11.4, 9.7, 5.47]], "S": [[6.68, 3.34, 0.12], [5.14, 6.48, 13.97], [14.41, 11.19, 4.55], [13.46, 10.4, 6.21], [3.28, 13.02, 3.65], [6.42, 2.72, 9.32], [13.69, 4.82, 9.69], [6.0, 10.7, 11.38], [5.11, 12.18, 3.25], [9.18, 11.82, 12.44], [12.15, 7.55, 4.93], [14.07, 1.5, 6.6], [4.33, 13.86, 10.58], [10.72, 9.37, 7.56], [9.36, 5.03, 13.77], [5.6, 0.13, 1.34], [5.58, 6.07, 8.41], [8.6, 8.9, 2.0], [1.18, 2.18, 3.65], [13.08, 6.47, 0.46], [3.17, 12.11, 8.12], [4.3, 6.26, 4.63], [13.3, 0.81, 10.04], [0.67, 5.25, 12.44], [10.67, 5.56, 8.07], [3.57, 14.34, 5.22], [10.92, 14.44, 13.45], [11.6, 13.47, 4.21], [5.8, 7.36, 5.48], [13.53, 1.58, 13.71], [10.05, 8.47, 13.02], [12.25, 8.0, 1.5], [6.42, 1.3, 4.95], [2.31, 7.11, 9.78], [9.67, 13.03, 4.53], [1.07, 10.0, 9.63], [9.19, 3.35, 5.39], [10.91, 0.09, 7.58], [10.44, 6.61, 4.38], [8.12, 8.57, 12.43], [2.18, 8.21, 12.96], [6.42, 10.6, 6.21], [1.93, 10.47, 7.85], [5.45, 9.83, 7.84], [3.67, 5.11, 13.6]], "Te": [[8.49, 1.74, 3.79], [1.26, 13.25, 13.29], [7.65, 5.38, 5.34], [7.17, 4.67, 2.22], [1.06, 8.03, 2.48], [3.91, 3.01, 7.29], [8.16, 12.04, 8.78], [0.93, 2.53, 14.36], [1.81, 9.91, 4.29], [3.44, 9.63, 14.48], [2.43, 2.44, 10.38], [1.37, 4.08, 7.17], [13.07, 6.2, 7.82], [13.51, 11.92, 12.5], [5.02, 6.5, 1.8], [1.62, 11.47, 0.77], [10.75, 12.01, 7.76], [2.3, 4.23, 3.06], [8.62, 13.69, 10.93], [6.84, 8.08, 8.8], [10.56, 11.2, 1.21], [13.82, 11.55, 9.75], [12.27, 2.69, 5.55], [5.39, 9.85, 4.09], [0.23, 5.91, 4.03], [9.11, 1.17, 14.22], [2.0, 13.9, 6.98], [12.64, 4.36, 1.75], [11.64, 3.27, 14.1], [12.84, 5.85, 11.75], [7.06, 14.36, 6.97], [9.91, 7.06, 1.86], [6.43, 3.09, 11.69], [12.06, 1.08, 3.3], [6.7, 14.17, 13.95], [4.24, 5.72, 10.39], [5.11, 3.82, 4.83], [11.33, 9.82, 11.3], [13.63, 8.54, 12.13], [8.61, 12.73, 2.31], [4.0, 11.94, 12.12], [10.23, 6.7, 10.14], [1.62, 0.78, 1.68], [4.17, 1.04, 12.17], [12.14, 13.45, 0.64], [0.9, 0.05, 10.27], [4.58, 2.28, 0.8], [9.2, 4.3, 11.57], [1.85, 6.79, 7.43], [8.41, 1.43, 8.62]]}}, "density": {"method": "The volume that VASP's r²SCAN+rVV10 gave after the learned potential's quench.", "known_error": "It was about 4% under the measured density in 32 chalcogenide glasses and films.", "g_per_cm3": 4.27}, "thermal_conductivity": {"method": "Calculated by the harmonic theory of Allen and Feldman, in r²SCAN+rVV10 without spin, by our plane-wave PAW DFT code. That relaxed the cell's atoms again at its volume, to 0.003 eV/Å, and found its force constants by perturbation theory, at 300 eV and Γ. They were interpolated to 4×4×4 wavevectors, with the long-ranged forces of the Born charges. A mode's diffusivity sums its couplings to the others by the heat flux, and we gave that sum's delta function a Gaussian's standard deviation of 0.37 meV, which is four spacings of the lower half of the modes. The modes have Bose–Einstein statistics, and the structure is frozen at every temperature. Anharmonicity, the long free paths of sound waves, any electrons' heat and a film's interfaces are left out.", "known_error": "It usually reads low, and it failed its check on changes. For about 35 chalcogenide glasses and films at room temperature, it gave a median of about 0.75 of the measured value, and 0.6 to 1.15 for eight in ten. Most bulk selenides read about 0.7, as did Ge₂Sb₂Te₅, the best-measured film, while one laboratory's films and two Te-rich glasses mostly read high. It followed the changes among bulk Ge–Ga–Se glasses, but among like tellurides it did worse than assuming none. Other temperatures are unchecked, and many such glasses soften or crystallise below 600 K.", "at_300_k_w_per_m_k": 0.135, "along_x_y_and_z_at_300_k_w_per_m_k": [0.141, 0.139, 0.125], "by_temperature_w_per_m_k": {"100 K": 0.124, "150 K": 0.13, "200 K": 0.133, "250 K": 0.134, "300 K": 0.135, "400 K": 0.135, "500 K": 0.136, "600 K": 0.136}}, "dielectric_response": {"method": "Perturbation theory in r²SCAN+rVV10 by our DFT code, on one shifted k-point, with the ions' part from the harmonic modes at Γ. One soft mode can dominate that part in a cell.", "known_error": "These weren't checked against measurements, and defect levels in a quenched cell's gap can inflate them. In 99 chalcogenide cells the electronic constant was a median 6% above that of a method in VASP, and the static one 9%. In this cell, the program warned that the k-points may be too few for this response.", "electronic_dielectric_constant": 11.4, "static_dielectric_constant": 22.6, "mean_born_charges_e": {"As": 1.83, "S": -1.13, "Te": 0.87}}, "run_times": ["r²SCAN+rVV10 relaxation, perturbation theory with a field and Allen–Feldman sums in our DFT code (99 atoms): 908 s on 16 vCPUs (AMD EPYC)."]}